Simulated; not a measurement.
{"title": "A matched pair for the selective deposition of HfO₂: HfCl₄, with benzaldehyde as the inhibitor, on Ru(0001) and on HfO₂", "precursor": "HfCl₄ [hafnium tetrachloride]", "inhibitor": "benzaldehyde", "co-reactant": "H₂O [water]", "series": ["Selective deposition: HfCl₄ [hafnium tetrachloride], after each inhibitor, on two surfaces. The first is bare Ru(0001), and the second is amorphous HfO₂ with 6.7 OH per nm²"], "method": "Plane-wave PAW DFT, on periodic slabs. Learned potentials quenched any glass and proposed the poses and paths, and r²SCAN+rVV10 refined the lowest, so it gives the structures, bond lengths and charges. The other functionals' energies are single points on those structures, with hybrids only where the slab has a gap. A lower pose or path may exist, and only a few sorts of first reaction were searched. On a layer those were up to three sorts at what is left of the surface, and one attack on the inhibitor.", "known_errors": "Such calculations failed our test of whether they predict a measured selectivity. A kinetic rule, which we fixed beforehand, turned their energies into a call of growth on one surface, on the other, or with no selectivity. It was right for 22 of 50 published cases (44%), where always saying “no selectivity” is right for 25. Of the 25 selective cases it got 6 and had 3 backwards, and it called 9 of the other 25 selective. Where all the functionals agreed it was right for 19 of 38. On 24 further cases it got 11, as does that same guess. This tests the slabs, the energies and that rule together, and says nothing of any one energy's accuracy. The simpler comparisons of rates that are given here weren't tested themselves, and neither they nor the methods' agreement should be read as a forecast of whether or where a film grows. Each surface is one small, ideal patch, which is taken to stay as it is. A rate is that of the most reactive site that was found, however scarce, so a face with few such sites can seem as reactive as one with many. Steps, grain boundaries, dirt, later reactions, the precursor's decomposition in the gas and the growth of nuclei are left out, so a ratio of first steps' rates isn't a film's selectivity. This method's transition states missed our check against measurements: r²SCAN+rVV10 put 18 of 19, mostly of small molecules on silicon and metals, lower against the gas than experiments do, and was off by 0.38 eV on average (76% of their mean size, or 3.7 decades in a rate at 250 °C), and rev-vdW-DF2 by 0.30 eV (59%). A second check judged r²SCAN+rVV10's mean errors by pass marks that we fixed beforehand. Its measurements are mostly of small molecules, and its desorptions mostly of weakly bound ones, near 200 K. The 55 free-energy barriers to desorption from metals were 22% off, mostly too high, which passes, but is no better than guessing one value for all (rev-vdW-DF2 was 30% off, mostly too low, and misses). Without Au and Ag r²SCAN+rVV10's error is 32%, which would miss. The 31 on bare oxides and graphite were 18% off, which passes (rev-vdW-DF2 was 29% off, and misses). The 20 prefactors of desorption were 1.5 decades off, mostly too high, which only just passes, but is no better than guessing one value for all. The 16 free-energy barriers to a first reaction on metals were 26% off, mostly too low, which misses (rev-vdW-DF2 was 26% off, mostly too low, and misses). The 14 free-energy barriers to a layer's decomposition on metals were 51% off, mostly too high, which misses, and is no better than guessing one value for all (rev-vdW-DF2 was 50% off, and misses). The worst was four times too high, in a perfect layer that left its fragments no free site, and 3 more layers gave no value. The 10 chances that a precursor reacts at a collision were 4.2 decades off, too high in 8, which misses, and is no better than guessing one value for all (rev-vdW-DF2 was 4.0 decades off, too high in 8, and misses). About half of those references are our estimates from the dose that saturates a face, whereas the calculation is for its best site. The 12 chances that H₂ or CH₄ reacts at a collision with a metal were 1.6 decades off, too high in 12, which passes (rev-vdW-DF2 was 1.0 decades off, too high in 10, and passes). The 43 full layers' densities were 27% off, which misses. On metals the outcome was right for 42 of 43 molecules that react on heating, and 18 of 27 that leave whole, which misses. Another 5 of its slowest cases hadn't ended. No rate was checked for a precursor of Mo, Ru or Hf, on a native oxide, or for any precursor on a layer.", "definitions": "Energies are electronic ones, in eV, with no zero-point term. A binding energy, a top and a reaction energy count from the surface and the molecule apart, and are negative where they lie lower. A reaction's top is its highest saddle, or what stands in for one, and its products may lie higher still. Its barrier is that top above the whole molecule's bound state, as it's given. No barrier was searched between that state and the gas or a path's start, so the desorption barrier is taken as the binding's size. A reaction's values are those of the site where its path was followed, and its product may lie lower at another. A table of the fastest reaction's rates takes each method's own fastest at each temperature. But on a layer each reaction's way in from the gas was followed too, and gives the top where it's the harder step. A layer's loss counts from the intact layer, with any co-reactant apart. It's that of one of the better-held molecules, so a weaker one may go sooner, and the last ones later. A method that has no value for it is given r²SCAN+rVV10's in the fates. Those and the uptakes are a freshly dosed layer's, before any co-reactant. A star marks what is bound to the surface, and ·H a molecule or ligand that has taken up a hydrogen.", "rates": {"about": "Rates are by transition-state theory, from each named method's energies on r²SCAN+rVV10's structures, with a value for each temperature. The spread is the range of the methods' logarithms. rev-vdW-DF2 and optB88-vdW are close kin, so their agreement shows little. Gases are ideal, with their translation, rigid rotation, symmetry number and spin. Calculated vibrations are r²SCAN+rVV10's harmonic ones, of the whole molecule and of the surface's light atoms that it engages. A small imaginary one counts as real, and any under 50 cm⁻¹ is raised to that. Vibrations from the clean face are r²SCAN+rVV10's harmonic ones for the same sort of state without the inhibitor, so they leave out any entropy that crowding takes. Estimated vibrations come from a rule of ours, which turns a gas's rigid motions into soft vibrations and is fitted to calculated ones, so their prefactors are only typical ones. On 919 calculated states, most of them outside that fit, it misses the free energy's thermal part by 12% on average (about 13-fold in a rate at 280 °C), and by far more with bulky ligands, so it's shifted to match a like calculated state where there is one. Every site is taken to cover 0.2 nm², to match the calculated one, to ignore its neighbours and to trap each molecule that strikes it while it's empty. Desorption follows from that by detailed balance. “At once” marks a constant over kT/h, about 10¹³ s⁻¹, where this theory fails and no spread is given. A reaction's rate is how fast an unreacted site is converted for good, if that were its only reaction. A product can fall back until its by-product leaves, or until a further step uses it up, which is assumed to take a second. Only the time that a site spends unreacted is counted, so a rate can exceed that step's. A layer's group that leaves as a molecule counts as lost only once it's in the gas. An H atom that splits off an arriving molecule on a metal is assumed not to return. The rate includes the wait for a molecule, so it can't exceed the collisions, and methods that all reach that limit may still differ on the barrier. Tunnelling, other conformers and a weakly bound molecule's free gliding are left out, so the spread isn't the whole error. These are single steps on an ideal face, and not rates of growth.", "celsius": [150, 250, 350], "pressures_Pa": {"precursor": 10, "inhibitor": 100, "co-reactant": 100}}, "surfaces": {"Ru(0001)": {"is": "bare Ru(0001)", "work_function_eV": {"r²SCAN+rVV10": 5.15}}, "HfO₂": {"is": "amorphous HfO₂ with 6.7 OH per nm²", "note": "This is one patch of 1.2 nm² of one glass, whose sites differ from each other and from other patches'.", "slab's_band_edges_from_the_vacuum_eV": {"r²SCAN+rVV10": {"highest_filled": -5.69, "lowest_empty": -1.4}, "HSE06-D3(BJ)": {"highest_filled": -6.39, "lowest_empty": -1.07}}}}, "precursor_on_the_clean_surfaces": {"Ru(0001)": {"cell": "1.01 nm², 64 atoms before the gas, 3×3 k-points and 510 eV", "whole_molecule": {"held_by": "4 bonds between its Hf and the face's Ru and 3 bonds between its Cl and the face's Ru", "shortest_distances_Å": {"its Hf to the face's Ru": 2.54, "its Cl to the face's Ru": 2.45}, "its_most_stretched_bond": "Hf–Cl, by 10%", "bader_charge_of_the_bound_molecule_e": -0.32, "binding_energy_eV": {"r²SCAN+rVV10": -2.91, "rev-vdW-DF2": -2.4, "optB88-vdW": -2.38, "spread": "0.53 eV (18%)"}, "vibrations": "calculated", "desorption": {"log10_prefactor_per_second_at_250_C": 17.1, "log10_rate_constant_per_second": {"r²SCAN+rVV10": [-16.3, -9.9, -5.6], "rev-vdW-DF2": [-10.2, -5.0, -1.4], "optB88-vdW": [-9.9, -4.7, -1.2], "spread": [6.4, 5.2, 4.4]}}}, "fastest_reaction_by_r²SCAN+rVV10_at_250_C": {"equation": "HfCl₄ → HfCl₃* + Cl*", "doubts": ["Some of these results are doubtful; see the notes after them."], "sort": "scission of its Hf–Cl bond", "lengths_at_its_top_Å": {"Hf–Cl, parting": 4.21}, "bader_charge_of_the_gas's_atoms_at_its_end_e": -0.28, "barrier_eV": {"r²SCAN+rVV10": 0.1, "rev-vdW-DF2": 0.08, "optB88-vdW": 0.13, "spread": "0.05 eV (50%)"}, "top_eV": {"r²SCAN+rVV10": -2.82, "rev-vdW-DF2": -2.32, "optB88-vdW": -2.24, "spread": "0.58 eV (21%)"}, "reaction_energy_eV": {"r²SCAN+rVV10": -2.92, "rev-vdW-DF2": -2.41, "optB88-vdW": -2.32, "spread": "0.60 eV (21%)"}, "vibrations": "calculated", "log10_prefactor_per_second_at_250_C": 12.7, "notes_on_the_results": {"doubts": ["By r²SCAN+rVV10 at 250 °C its product mostly falls back, so its rate rests on the assumed further step, and would be higher if that is quicker, as when its parts move apart on the metal or one of them desorbs.", "Its saddle is very loose, or another motion's."]}}, "log10_rate_of_the_fastest_reaction_per_site_per_second": {"r²SCAN+rVV10": [0.2, 0.2, 0.2], "rev-vdW-DF2": [0.2, 0.2, 0.2], "optB88-vdW": [-0.5, -0.4, -0.3], "spread": [0.7, 0.6, 0.5]}}, "HfO₂": {"cell": "1.19 nm², 105 atoms before the gas, 1×1 k-points and 540 eV", "whole_molecule": {"held_by": "2 bonds between its Hf and the face's O, 1 bond between its Cl and the face's Hf and 2 hydrogen bonds between its Cl and the face's H", "shortest_distances_Å": {"its Hf to the face's O": 2.13, "its Cl to the face's Hf": 2.75, "its Cl to the face's H": 2.24}, "its_most_stretched_bond": "Hf–Cl, by 9%", "bader_charge_of_the_bound_molecule_e": -0.12, "binding_energy_eV": {"r²SCAN+rVV10": -2.85, "rev-vdW-DF2": -2.36, "optB88-vdW": -2.59, "HSE06-D3(BJ)": -3.03, "ωB97M-V": -3.01, "spread": "0.67 eV (24%)"}, "vibrations": "calculated", "desorption": {"log10_prefactor_per_second_at_250_C": 17.6, "log10_rate_constant_per_second": {"r²SCAN+rVV10": [-15.0, -8.7, -4.5], "rev-vdW-DF2": [-9.2, -4.1, -0.6], "optB88-vdW": [-11.9, -6.3, -2.5], "HSE06-D3(BJ)": [-17.2, -10.5, -6.0], "ωB97M-V": [-16.9, -10.3, -5.9], "spread": [8.0, 6.4, 5.4]}}}, "fastest_reaction_by_r²SCAN+rVV10_at_250_C": {"equation": "O–H* + HfCl₄ → O–HfCl₃* + HCl", "sort": "exchange of its Cl with the face's O–H", "lengths_at_its_top_Å": {"O–H, parting": 1.39, "H–Cl, forming": 1.43, "Hf–O, forming": 1.88}, "barrier_eV": {"r²SCAN+rVV10": 1.2, "rev-vdW-DF2": 1.05, "optB88-vdW": 1.1, "HSE06-D3(BJ)": 1.26, "ωB97M-V": 1.41, "spread": "0.36 eV (30%)"}, "top_eV": {"r²SCAN+rVV10": -1.64, "rev-vdW-DF2": -1.31, "optB88-vdW": -1.49, "HSE06-D3(BJ)": -1.77, "ωB97M-V": -1.6, "spread": "0.46 eV (28%)"}, "reaction_energy_with_the_by_product_in_the_gas_eV": {"r²SCAN+rVV10": -1.53, "rev-vdW-DF2": -1.23, "optB88-vdW": -1.38, "HSE06-D3(BJ)": -1.68, "ωB97M-V": -1.65, "spread": "0.45 eV (29%)"}, "desorption_barrier_of_the_by_product_eV": {"r²SCAN+rVV10": 0.39, "rev-vdW-DF2": 0.37, "optB88-vdW": 0.41, "HSE06-D3(BJ)": 0.42, "ωB97M-V": 0.34, "spread": "0.08 eV (21%)"}, "vibrations": "calculated", "log10_prefactor_per_second_at_250_C": 12.5}, "log10_rate_of_the_fastest_reaction_per_site_per_second": {"r²SCAN+rVV10": [-0.6, 1.9, 3.5], "rev-vdW-DF2": [1.3, 3.3, 4.0], "optB88-vdW": [0.7, 2.9, 3.9], "HSE06-D3(BJ)": [-1.3, 1.3, 3.1], "ωB97M-V": [-1.5, 0.0, 2.0], "spread": [2.8, 3.3, 2.0]}, "other_reactions": [{"equation": "HfCl₄ → HfCl₃* + Cl*", "r²SCAN+rVV10": {"top_eV": -2.27, "reaction_energy_eV": -2.65}, "notes_on_the_results": {"doubts": ["At 250 °C its product mostly falls back."]}}]}}, "inhibitor_on_the_clean_surfaces": {"Ru(0001)": {"cell": "1.01 nm², 64 atoms before the gas, 3×3 k-points and 540 eV", "whole_molecule": {"held_by": "7 bonds between its C and the face's Ru and 1 bond between its O and the face's Ru", "shortest_distances_Å": {"its C to the face's Ru": 2.13, "its O to the face's Ru": 2.17}, "its_most_stretched_bond": "O–C, by 12%", "bader_charge_of_the_bound_molecule_e": -0.91, "binding_energy_eV": {"r²SCAN+rVV10": -3.85, "rev-vdW-DF2": -3.34, "optB88-vdW": -3.06, "spread": "0.79 eV (21%)"}, "vibrations": "calculated", "desorption": {"log10_prefactor_per_second_at_250_C": 19.7, "log10_rate_constant_per_second": {"r²SCAN+rVV10": [-26.2, -17.4, -11.5], "rev-vdW-DF2": [-20.2, -12.6, -7.4], "optB88-vdW": [-16.9, -9.9, -5.1], "spread": [9.3, 7.5, 6.4]}}}, "fastest_reaction_by_r²SCAN+rVV10_at_250_C": {"equation": "benzaldehyde → C₇H₅O* + H*, by C–H scission", "doubts": ["Some of these results are doubtful; see the notes after them."], "sort": "scission of one of its C–H bonds", "lengths_at_its_top_Å": {"C–H, parting": 1.54}, "bader_charge_of_the_gas's_atoms_at_its_end_e": -1.18, "barrier_eV": {"r²SCAN+rVV10": 0.44, "rev-vdW-DF2": 0.46, "optB88-vdW": 0.54, "spread": "0.10 eV (23%)"}, "top_eV": {"r²SCAN+rVV10": -3.41, "rev-vdW-DF2": -2.88, "optB88-vdW": -2.53, "spread": "0.88 eV (26%)"}, "reaction_energy_eV": {"r²SCAN+rVV10": -3.93, "rev-vdW-DF2": -3.39, "optB88-vdW": -3.03, "spread": "0.90 eV (23%)"}, "vibrations": "calculated", "log10_prefactor_per_second_at_250_C": 13.1, "notes_on_the_results": {"doubts": ["By r²SCAN+rVV10 at 250 °C its H could return within a second, so its rate holds only if that H is carried off."]}}, "log10_rate_of_the_fastest_reaction_per_site_per_second": {"r²SCAN+rVV10": [5.4, 5.3, 5.3], "rev-vdW-DF2": [5.4, 5.3, 5.3], "optB88-vdW": [5.4, 5.3, 5.3], "spread": [0.0, 0.0, 0.0]}}, "HfO₂": {"cell": "1.19 nm², 105 atoms before the gas, 1×1 k-points and 540 eV", "whole_molecule": {"held_by": "1 bond between its O and the face's Hf", "shortest_distances_Å": {"its O to the face's Hf": 2.36}, "bader_charge_of_the_bound_molecule_e": 0.02, "binding_energy_eV": {"r²SCAN+rVV10": -1.41, "rev-vdW-DF2": -1.15, "optB88-vdW": -1.4, "HSE06-D3(BJ)": -1.47, "ωB97M-V": -1.48, "spread": "0.33 eV (23%)"}, "vibrations": "calculated", "desorption": {"log10_prefactor_per_second_at_250_C": 18.0, "log10_rate_constant_per_second": {"r²SCAN+rVV10": [2.8, 5.7, 7.6], "rev-vdW-DF2": [5.8, 8.2, 9.7], "optB88-vdW": [2.8, 5.7, 7.7], "HSE06-D3(BJ)": [2.1, 5.1, 7.2], "ωB97M-V": [1.9, 5.0, 7.1], "spread": [3.9, 3.2, 2.6]}}}, "fastest_reaction_by_r²SCAN+rVV10_at_250_C": {"equation": "benzaldehyde → benzaldehyde*, bound by its C and its O", "doubts": ["Some of these results are doubtful; see the notes after them."], "sort": "addition of its C=O across an anion and a cation of the face's", "lengths_at_its_top_Å": {"C–O, forming": 1.81, "O–Hf, forming": 2.16}, "bader_charge_of_the_gas's_atoms_at_its_end_e": -0.17, "barrier_eV": {"r²SCAN+rVV10": 0.58, "rev-vdW-DF2": 0.55, "optB88-vdW": 0.61, "HSE06-D3(BJ)": 0.59, "ωB97M-V": 0.66, "spread": "0.11 eV (19%)"}, "top_eV": {"r²SCAN+rVV10": -0.83, "rev-vdW-DF2": -0.6, "optB88-vdW": -0.8, "HSE06-D3(BJ)": -0.87, "ωB97M-V": -0.82, "spread": "0.27 eV (33%)"}, "reaction_energy_eV": {"r²SCAN+rVV10": -0.89, "rev-vdW-DF2": -0.63, "optB88-vdW": -0.8, "HSE06-D3(BJ)": -1.02, "ωB97M-V": -0.96, "spread": "0.39 eV (44%)"}, "vibrations": "calculated", "log10_prefactor_per_second_at_250_C": 12.3, "notes_on_the_results": {"doubts": ["By r²SCAN+rVV10 at 250 °C its product mostly falls back, so its rate rests on the assumed further step, and would be higher if that is quicker."]}}, "log10_rate_of_the_fastest_reaction_per_site_per_second": {"r²SCAN+rVV10": [-6.9, -6.3, -7.3], "rev-vdW-DF2": [-7.5, -8.6, -9.4], "optB88-vdW": [-7.9, -7.1, -8.0], "HSE06-D3(BJ)": [-6.0, -5.3, -6.3], "ωB97M-V": [-6.9, -5.9, -6.8], "spread": [1.9, 3.3, 3.1]}, "other_reactions": [{"equation": "O–H* + benzaldehyde → O–(benzaldehyde·H)*", "r²SCAN+rVV10": {"top_eV": -0.36, "reaction_energy_eV": -0.83}, "notes_on_the_results": {"doubts": ["At 250 °C its product mostly falls back."]}}]}}, "inhibitor_layers": {"Ru(0001)": {"form": "a layer of C₇H₅O from benzaldehyde, held by C–Ru and O–Ru bonds (benzaldehyde → C₇H₅O* + ½ H₂)", "molecules_in_the_cell": 4, "molecules_per_nm2": 2.5, "height_Å": 3.6, "bonds_to_the_face": {"O–Ru": {"for_each_molecule": 1.2, "mean_Å": 2.16}, "C–Ru": {"for_each_molecule": 7.2, "mean_Å": 2.27}}, "share_of_the_face_hidden_from_above": 0.9, "widest_opening_from_above_Å": 1.6, "widest_opening_with_one_missing_Å": 3.3, "energy_of_adding_the_first_eV": {"r²SCAN+rVV10": -3.29, "rev-vdW-DF2": -2.87, "optB88-vdW": -2.58, "spread": "0.71 eV (22%)"}, "loss_by_H₂O": {"equation": "C₇H₅O* + H₂O → benzaldehyde + OH* (one of its paths)", "doubts": ["Some of these results are doubtful; see the notes after them."], "note": "In r²SCAN+rVV10 its top is crossed far faster than this, and the rate is set by the escape of what leaves.", "reaction_energy_with_the_by_product_adsorbed_eV": {"r²SCAN+rVV10": -1.08, "rev-vdW-DF2": -0.95, "optB88-vdW": -1.04, "spread": "0.13 eV (12%)"}, "reaction_energy_with_the_by_product_in_the_gas_eV": {"r²SCAN+rVV10": 2.61, "rev-vdW-DF2": 2.3, "optB88-vdW": 1.96, "spread": "0.65 eV (25%)"}, "vibrations": "calculated", "log10_rate_per_molecule_per_second": {"r²SCAN+rVV10": [-23.6, -17.1, -13.0], "rev-vdW-DF2": [-19.4, -14.0, -10.4], "optB88-vdW": [-15.5, -10.7, -7.7], "spread": [8.1, 6.4, 5.3]}, "notes_on_the_results": {"doubts": ["This is of H₂O's binding. The face has rearranged under the bound molecule, in that 1 of its Ru–O bonds parted. The binding includes that, and no barrier to it was searched for.", "The layer is crowded, in that its weakest molecule gains 1.9 eV less than a lone one in r²SCAN+rVV10. Any one molecule's loss can relieve that, so a fast loss may only thin the layer."]}}}, "HfO₂": {"form": "a layer of whole benzaldehyde molecules (benzaldehyde → benzaldehyde*)", "doubts": ["Some of these results are doubtful; see the notes after them."], "molecules_in_the_cell": 1, "molecules_per_nm2": 0.8, "height_Å": 2.5, "bonds_to_the_face": {"O–Hf": {"for_each_molecule": 1.0, "mean_Å": 2.36}}, "share_of_the_face_hidden_from_above": 0.32, "widest_opening_from_above_Å": 7.8, "face's_protons_left_in_the_cell": {"O–H": 8}, "energy_of_adding_the_first_eV": {"r²SCAN+rVV10": -1.38, "rev-vdW-DF2": -1.12, "optB88-vdW": -1.38, "HSE06-D3(BJ)": -1.44, "ωB97M-V": -1.45, "spread": "0.33 eV (24%)"}, "notes_on_the_results": {"doubts": ["By r²SCAN+rVV10 this form wouldn't be taken up in 100 s at 100 Pa and then stay for a second, between 100 and 300 °C, so the layer may not form.", "The layer that we call full hides 32% of the face, not counting the face's own groups, and has an opening 7.8 Å wide. One more molecule can be added, and only our criterion on its energy stops the layer there."]}}}, "precursor_on_a_full_layer": {"Ru(0001)": {"cell": "1.57 nm², with 152 atoms in the slab and its layer, 2×2 k-points and a cutoff of 540 eV", "doubts": ["Some of these results are doubtful; see the notes after them."], "whole_molecule": {"held_by": "bonding of its Hf to an inhibitor's O and bonding of its Cl to the face's Ru", "shortest_distances_Å": {"its Cl to the face's Ru": 2.61, "its Hf to an inhibitor's O": 1.96}, "height_of_its_Hf_above_the_undisturbed_layer's_highest_heavy_atom_Å": -0.9, "bader_charge_of_the_bound_molecule_e": -0.03, "binding_energy_eV": {"r²SCAN+rVV10": -1.31, "rev-vdW-DF2": -1.03, "optB88-vdW": -1.22, "spread": "0.28 eV (21%)"}, "vibrations": "estimated", "desorption": {"log10_prefactor_per_second_at_250_C": 17.6, "log10_rate_constant_per_second": {"r²SCAN+rVV10": [2.7, 5.6, 7.5], "rev-vdW-DF2": [6.1, 8.3, 9.8], "optB88-vdW": [3.8, 6.4, 8.2], "spread": [3.4, 2.7, 2.3]}}}, "fastest_reaction_by_r²SCAN+rVV10_at_250_C": {"equation": "[C₇H₅O]* + HfCl₄ → Cl* + [C₇H₅O]HfCl₃*, where the inhibitor's group is in square brackets", "doubts": ["Some of these results are doubtful; see the notes after them."], "sort": "an attack at the O that anchors the inhibitor, with a ligand going to the face's Ru", "lengths_at_its_top_Å": {"Hf–Cl, parting": 2.61, "Hf–O, forming": 2.09}, "barrier_eV": {"r²SCAN+rVV10": 1.06, "rev-vdW-DF2": 1.09, "optB88-vdW": 1.06, "spread": "0.03 eV (3%)"}, "top_eV": {"r²SCAN+rVV10": -0.25, "rev-vdW-DF2": 0.07, "optB88-vdW": -0.16, "spread": "0.32 eV (128%)"}, "reaction_energy_eV": {"r²SCAN+rVV10": -1.38, "rev-vdW-DF2": -1.02, "optB88-vdW": -1.21, "spread": "0.36 eV (26%)"}, "vibrations": "estimated", "log10_prefactor_per_second_at_250_C": 13.1, "notes_on_the_results": {"doubts": ["By r²SCAN+rVV10 at 250 °C its product mostly falls back, so its rate rests on the assumed further step, and would be higher if that is quicker.", "Its saddle wasn't followed down to the reactants and the products."]}}, "log10_rate_of_the_fastest_reaction_per_site_per_second": {"r²SCAN+rVV10": [-0.1, -0.6, -2.6], "rev-vdW-DF2": [-2.5, -4.1], "optB88-vdW": [-0.5, -2.3, -4.0]}, "other_reactions": [{"equation": "HfCl₄ → HfCl₃* + Cl*", "doubts": ["Some of these results are doubtful; see the notes after them."], "r²SCAN+rVV10": {"top_eV": 0.04}, "notes_on_the_results": {"doubts": ["At 250 °C its product mostly falls back.", "The search moved inhibitors by up to 2.7 Å across the face, and the energies include that. No barrier to those moves was calculated, so the layer may block more than this shows."]}}], "notes_on_the_results": {"doubts": ["The search moved inhibitors by up to 1.8 Å across the face, and the energies include that. No barrier to those moves was calculated, so the layer may block more than this shows."]}}, "HfO₂": "It wasn't calculated, since this layer isn't shown to stay at any of these temperatures, by any of the methods."}, "precursor_on_a_layer_with_one_molecule_missing": {"Ru(0001)": {"cell": "1.57 nm², with 139 atoms in the slab and its layer, 2×2 k-points and a cutoff of 540 eV", "not_searched": ["No further reaction was searched, since in the learned potential the precursor reacts freely with the face itself."], "whole_molecule": {"held_by": "bonding of its Hf to an inhibitor's O and bonding of its Cl to the face's Ru", "shortest_distances_Å": {"its Cl to the face's Ru": 2.53, "its Hf to an inhibitor's O": 2.07}, "height_of_its_Hf_above_the_undisturbed_layer's_highest_heavy_atom_Å": 1.8, "bader_charge_of_the_bound_molecule_e": -0.05, "binding_energy_eV": {"r²SCAN+rVV10": -1.63, "rev-vdW-DF2": -1.28, "optB88-vdW": -1.45, "spread": "0.35 eV (21%)"}, "vibrations": "estimated", "desorption": {"log10_prefactor_per_second_at_250_C": 17.6, "log10_rate_constant_per_second": {"r²SCAN+rVV10": [-1.1, 2.4, 4.9], "rev-vdW-DF2": [3.0, 5.8, 7.7], "optB88-vdW": [1.0, 4.2, 6.3], "spread": [4.1, 3.4, 2.8]}}}, "fastest_reaction_by_r²SCAN+rVV10_at_250_C": {"equation": "HfCl₄ → HfCl₃* + Cl*", "doubts": ["Some of these results are doubtful; see the notes after them."], "sort": "scission of its Hf–Cl bond", "lengths_at_its_top_Å": {"Hf–Cl, parting": 3.02}, "barrier_eV": {"r²SCAN+rVV10": 0.91, "rev-vdW-DF2": 0.8, "optB88-vdW": 0.71, "spread": "0.20 eV (22%)"}, "top_eV": {"r²SCAN+rVV10": -0.72, "rev-vdW-DF2": -0.49, "optB88-vdW": -0.75, "spread": "0.26 eV (36%)"}, "reaction_energy_eV": {"r²SCAN+rVV10": -1.81, "rev-vdW-DF2": -1.54, "optB88-vdW": -1.78, "spread": "0.27 eV (15%)"}, "vibrations": "from the clean face and estimated", "log10_prefactor_per_second_at_250_C": 13.1, "notes_on_the_results": {"doubts": ["By r²SCAN+rVV10 at 250 °C its product mostly falls back, so its rate rests on the assumed further step, and would be higher if that is quicker, as when its parts move apart on the metal or one of them desorbs.", "Its saddle wasn't followed down to the reactants and the products.", "The search moved inhibitors by up to 2.2 Å across the face, and the energies include that. No barrier to those moves was calculated, so the layer may block more than this shows.", "Other bonds changed too, or an inhibitor was pushed up, and the energies include that."]}}, "log10_rate_of_the_fastest_reaction_per_site_per_second": {"r²SCAN+rVV10": [1.6, 1.9, 0.8], "rev-vdW-DF2": [2.7, 0.9, -1.3], "optB88-vdW": [3.6, 3.0, 0.7], "spread": [2.0, 2.1, 2.1]}}, "HfO₂": "It wasn't calculated, since this layer isn't shown to stay at any of these temperatures, by any of the methods."}, "comparison": {"about": "These are calculated steps on ideal slabs, and no forecast of whether or where a film grows, even where the methods agree. A rule that we built on such steps called 22 of 50 published cases of selective deposition rightly (44%), where always saying “no selectivity” gets 25. What follows comes from the same states as the rates above. The precursor's uptake is how often an empty site gains it for at least a second. Where the bound molecule stays that long, every collision is assumed to count, less any that a calculated saddle before that state turns back. Otherwise it's the collisions times the chance of its likeliest reaction that leaves its central atom there. It has a range where a product can fall back or carry that atom off, or where the whole molecule, if it ignored its neighbours, would fill most sites but leaves within a second, as the further step that uses that state up takes a second or no time. Where r²SCAN+rVV10 has a by-product leave within that second, its calculated exit is the further step, and gives no range. By our own criterion the inhibitor stays where a lone molecule takes the layer's form within 100 s at 100 Pa, and then can't return to the gas within a second. A form that loses an H to a metal, or an acidic one to a bare metallic nitride's N or a metal's adsorbed O (whose hop to the metal is assumed), stays instead unless it's over 0.2 eV uphill in free energy, with that H adsorbed or gone as H₂ at 0.1 Pa, and always where we lack the H's energy. The layer is then taken to be complete, unless heat removes one of its molecules, or takes one over the top of a scission on a metal (other than a β hydrogen's), within a second, which may only thin it, and the precursor then has no rate. Nor has it where a form that wouldn't last crosses such a top, or loses one of two fragments other than H, sooner than it returns to the gas. Otherwise, where no form stays the surface is taken to be clean, though a few molecules may still break there, and where only another form does, whose layer wasn't calculated, the precursor has no rate. A layer is full by our own cut-off on what a further molecule gains, and a missing molecule's site is as it was before the inhibitor came. Further bonds, cross-links and reactions of a molecule's leftover ligands are left out, and only a few sorts of loss were searched. A form that has given off a by-product is assumed not to return, though on a hydroxylated oxide it might, by taking a neighbouring OH's proton.", "the_inhibitor's_fate": {"Ru(0001)": {"note": "These leave out its decomposition, which has no calculated rate.", "r²SCAN+rVV10": ["stays unless it decomposes", "stays unless it decomposes", "stays unless it decomposes"], "rev-vdW-DF2": ["stays unless it decomposes", "stays unless it decomposes", "stays unless it decomposes"], "optB88-vdW": ["stays unless it decomposes", "stays unless it decomposes", "stays unless it decomposes"]}, "HfO₂": {"r²SCAN+rVV10": ["doesn't stay", "doesn't stay", "doesn't stay"], "rev-vdW-DF2": ["doesn't stay", "doesn't stay", "doesn't stay"], "optB88-vdW": ["doesn't stay", "doesn't stay", "doesn't stay"], "HSE06-D3(BJ)": ["doesn't stay", "doesn't stay", "doesn't stay"], "ωB97M-V": ["doesn't stay", "doesn't stay", "doesn't stay"]}}, "log10_of_the_precursor's_uptake_on_Ru(0001)_over_that_on_HfO₂": {"without the inhibitor": {"r²SCAN+rVV10": [0.0, 0.0, 0.0], "rev-vdW-DF2": [0.0, 0.0, 0.0], "optB88-vdW": [0.0, 0.0, 0.0], "spread": [0.0, 0.0, 0.0]}}, "at_250_C": {"the inhibitor": "By r²SCAN+rVV10, on Ru(0001) the inhibitor stays unless it decomposes, and on HfO₂ it doesn't stay. On Ru(0001) no rate is given for the layer's loss by heat.", "without the inhibitor": "By r²SCAN+rVV10, on Ru(0001) the precursor binds by 2.9 eV and stays, and is assumed to be taken up at every collision, which is an upper limit, as any barrier on its way in is left out. On HfO₂ the precursor binds by 2.8 eV and stays, and is assumed to be taken up at every collision, which is an upper limit, as any barrier on its way in is left out. Its calculated uptake is within tenfold on the two by all 3 methods. It's over 1 s⁻¹ on both by all 3 methods."}}}